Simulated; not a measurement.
{"formula": "WMo5", "space_group": "C2/m", "property": "Bader charges", "method": {"name": "r²SCAN, with Bader's analysis of the density", "program": "our DFT code", "known_error": "In our tests on over 100 crystals, our DFT code's and VASP's mean charges of an element differed by 0.01 e in the median, and by about 0.3 e at most, in perchlorates, where our DFT code's match a calculation with all the electrons."}, "notes": ["A Bader charge is not an oxidation state: in a salt it's usually smaller, and in an alloy it also counts how the atoms share the space.", "Our own script averages the atoms' charges, and gives any maximum of the density on a bond between two like atoms of a non-metal or metalloid to those atoms.", "Electrons between the atoms, as in an electride, count as an atom's unless the density has a maximum there.", "The values leave out spin–orbit coupling."], "structure": {"cell": {"a": 9.462, "b": 4.457, "c": 5.473, "beta": 125.34}, "sites": [["W", "2a", 0, 0, 0], ["Mo", "2c", 0, 0, 0.5], ["Mo", "4i", 0.333, 0, -0.0001], ["Mo", "4i", 0.3336, 0, 0.5014]], "relaxed_in": "r²SCAN", "starting_structure": "a calculated one from the Alexandria database"}, "values": {"mean_charges_e": {"W": -0.19, "Mo": 0.04}, "mean_basin_volumes_Å3": {"W": 17.0, "Mo": 15.4}}, "ground_state": {"method": "r²SCAN", "program": "our DFT code", "energy_above_hull_meV_per_atom": 3, "magnetic_order": "none"}, "run_times": {"this_property": ["Our DFT code, r²SCAN single point with Bader charges (6 atoms, 972 k-points): 41 s on 4 vCPUs (AMD EPYC)."]}}